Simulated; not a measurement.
{"formula": "SrPmAgTe3", "space_group": "P2_1/m", "property": "effective masses", "method": {"name": "r²SCAN+rVV10 without spin–orbit coupling or phonons, as the bare bands' conductivity masses, averaged over each edge's carriers at 300 K", "program": "Our DFT code and BoltzTraP2 26.3.1", "known_error": "We have no test with 4f electrons in the core, and in our tests against HSE06 with spin–orbit coupling, r²SCAN's mean masses were 8% off for the electrons of 12 semiconductors and 13% off for the holes of nine, which were mostly too light."}, "notes": ["A carrier's mass is the harmonic mean over directions.", "The distance to the next band is the least at one k-point, among the states within 0.1 eV of the edge.", "Spin–orbit coupling on its heavy atoms can change the masses markedly.", "Real 4f levels, which are left out, can lie within the gap, and then take the place of a band edge.", "Coordinates of k are in the reciprocal axes of the conventional cell.", "The remaining notes are on the crystal's structure and ground state.", "Pm is calculated as trivalent, with its 4f electrons held in the core, so their moment and levels are left out. Its PAW file is pslibrary's, regenerated with an added f projector that was set by agreement with VASP.", "r²SCAN+rVV10 puts Cu's and Ag's filled d levels too high, so such a compound's gap is typically 0.6 to 1.1 eV too narrow, and can close.", "With spin–orbit coupling a gap in r²SCAN+rVV10 is usually too narrow, so it needn't be nearer the real one than the gap without.", "The ground state's values with spin–orbit coupling are our DFT code's without it, plus the changes that VASP finds in r²SCAN, since our DFT code can't add it with our PAW files that hold 4f electrons in the core."], "caution": "The crystal's structure or ground state is in some doubt; see the notes after the results.", "values": {"electron_mass_mₑ": 0.41, "electron_masses_by_direction_mₑ": {"along b": 0.25, "at 3° from a": 0.33, "at 3° from the normal to the ab plane": 3.9}, "electron_density_of_states_mass_mₑ": 0.61, "effective_density_of_conduction_states_at_300_K_per_cm3": 1.2e+19, "conduction_bottom_at": "zone-boundary point k = (0, 0, 0.5)", "distance_to_the_next_conduction_band_eV": 0.4, "hole_mass_mₑ": 0.66, "hole_masses_by_direction_mₑ": {"along b": 0.27, "at 20° from the normal to the bc plane": 1.5, "at 20° from c": 6.3}, "hole_density_of_states_mass_mₑ": 1.2, "effective_density_of_valence_states_at_300_K_per_cm3": 3.4e+19, "valence_top_at": "Γ", "distance_to_the_next_valence_band_eV": 0.03}, "structure": {"cell": {"a": 9.048, "b": 4.441, "c": 9.961, "beta": 103.81}, "sites": [["Ag", "2e", 0.0819, 0.25, 0.0807], ["Sr", "2e", 0.1932, 0.25, 0.7462], ["Pm", "2e", 0.6778, 0.25, 0.668], ["Te", "2e", 0.0897, 0.25, 0.368], ["Te", "2e", 0.5687, 0.25, 0.3389], ["Te", "2e", 0.7483, 0.25, 0.9885]], "relaxed_in": "r²SCAN+rVV10", "starting_structure": "a calculated one from the Alexandria database"}, "ground_state": {"method": "r²SCAN+rVV10", "program": "our DFT code", "energy_above_hull_meV_per_atom": 0, "magnetic_order_without_4f_moments": "none"}, "notes_on_the_results": {"notes": ["The remaining notes are on the crystal's structure and ground state.", "The ground state's band edges weren't searched for again with spin–orbit coupling, so its gap with that may be too wide."]}, "run_times": {"this_property": ["Our DFT code, r²SCAN+rVV10 single point with band energies, 6 runs (12 atoms, 72 k-points): from 21 s (bands at 46 k-points) to 58 s (bands at 155 k-points) on 16 vCPUs (Intel Xeon), summing to 3.9 min.", "BoltzTraP2, band interpolation and Boltzmann transport (12 atoms, 5 bands, 690 irreducible k-points): 19 s on 4 vCPUs (AMD EPYC).", "Together these used 64 vCPU-minutes."]}}